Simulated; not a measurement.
{"formula": "CuS2", "space_group": "Pa-3", "property": "surface energy and work function", "of": {"face": "(1 0 0)", "termination": "S, with Cu at 0.58 Å beneath it as cut"}, "method": {"name": "r²SCAN on a slab", "program": "dft", "known_error": "In our r²SCAN tests, work functions were 0.2 eV too low on average and up to 0.7 (37 faces of 16 crystals), and five elements' mean surface energies within 21% of measurement; compounds' are untested."}, "notes": ["The surface stress is rough: in our test on one face of a metal, it went from 0.8 to 1.9 N/m with the mesh and the thickness.", "The cut breaks 12.0 Cu–S (2.45 Å) bonds per nm², for the two new faces together.", "The slab is bare and stoichiometric. A learned potential (PET-OMat) chose its cut and starting positions, from which r²SCAN relaxed it. A reconstruction may have been missed, and no other thickness was tried.", "The remaining notes are on the crystal's structure and ground state.", "The measured crystal that matches it was made under high pressure, and may be only metastable at normal pressure."], "caution": "Some of these results are doubtful; see the notes after them.", "values": {"surface_energy_J_per_m2": 0.28, "work_function_eV": 5.31, "tensile_surface_stress_averaged_over_directions_N_per_m": 2.0, "outer_atoms_move_out_from_slab_middle_A": {"S": 0.02}}, "structure": {"cell": {"a": 5.785}, "sites": [["Cu", "4a", 0, 0, 0], ["S", "8c", 0.3991, 0.3991, 0.3991]], "relaxed_in": "r²SCAN", "starting_structure": "a measured one from the Crystallography Open Database", "slab": {"atoms": 24, "thickness_A": 11.6, "surface_cell": {"a": 5.78, "b": 5.78, "gamma": 90.0}}}, "ground_state": {"method": "r²SCAN", "program": "dft", "energy_above_hull_meV_per_atom": 10, "magnetic_order": "none"}, "notes_on_the_results": {"notes": ["The atoms of so soft a crystal can stay where the learned potential left them, with forces under the limit, so the outer atoms' moves are unsure."]}, "run_times": {"this_property": ["The learned potential PET-OMat, first guess at the structure, which DFT may not use (12 atoms): 9 s on 4 vCPUs (AMD EPYC).", "The learned potential PET-OMat, screening and relaxations of candidate slabs, 4 runs: from 2.6 min (at most 112 atoms, 1 face) to 5.8 min (at most 193 atoms, 1 face) on 16 vCPUs (AMD EPYC), summing to 16 min.", "r²SCAN relaxation in a fixed cell, 3 runs (cell with vacuum, 5 steps): from 23 s (24 atoms, 49 k-points) to 62 s (48 atoms, 21 k-points) on 16 vCPUs (AMD EPYC), summing to 2.1 min.", "r²SCAN single point, 6 runs: from 15 s (12 atoms, 1,200 k-points) to 74 s (48 atoms, 50 k-points, cell with vacuum) on 16 vCPUs (AMD EPYC), summing to 3.5 min.", "Together these used 5.8 vCPU-hours.", "These runs were for 3 cuts of its faces together."]}}